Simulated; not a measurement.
{"material": "amorphous Ta₅₆Ti₃₇Sc₇ oxide", "nominal_atomic_percent": {"O": 69.18, "Sc": 2.16, "Ta": 17.26, "Ti": 11.4}, "how_its_cells_were_made": "The learned potential PET-MAD-S 1.6 cooled 6 melts of about 103 atoms (starting temperature 4000 to 4500 K) at 87 to 98 K/ps, with its pressure corrected to DFT's, to 45% of their starting temperature, and then to 300 K in a few ps. VASP, in r²SCAN+rVV10 without spin, then relaxed each glass's atoms and volume at 0 K. Springs kept the hot anions from pairing. So fast a quench leaves more disorder than a real glass has, and the composition may really crystallise or unmix.", "cell": "Number 4 of 6. One cell's values scatter about the glass's.", "atoms_in_the_cell": {"O": 72, "Sc": 2, "Ta": 18, "Ti": 12}, "structure": {"method": "A learned potential's quench, last relaxed in r²SCAN+rVV10 by our DFT code.", "cubic_cell_side_angstrom": 11.257, "positions_angstrom": {"O": [[6.56, 7.24, 9.78], [7.53, 3.51, 7.31], [7.08, 7.58, 5.2], [0.14, 6.67, 2.83], [6.45, 8.87, 3.05], [2.0, 7.14, 4.81], [4.81, 1.85, 1.49], [2.18, 4.78, 3.26], [7.74, 6.5, 2.52], [4.53, 2.91, 7.66], [4.61, 0.1, 5.41], [5.58, 4.68, 9.18], [0.09, 1.2, 2.78], [7.72, 9.83, 8.5], [2.78, 4.92, 8.37], [9.27, 6.64, 4.86], [8.18, 2.04, 3.8], [9.15, 4.13, 5.27], [3.9, 9.94, 3.23], [6.63, 4.23, 0.68], [2.49, 0.36, 1.45], [11.09, 2.58, 6.82], [5.39, 6.7, 1.01], [8.04, 7.42, 7.56], [6.45, 1.01, 7.88], [1.88, 8.91, 11.25], [9.07, 10.78, 2.49], [1.0, 9.15, 3.33], [2.99, 7.74, 2.46], [2.71, 3.42, 5.67], [9.44, 10.5, 10.75], [8.51, 1.45, 6.21], [1.74, 2.91, 1.11], [10.83, 8.09, 0.63], [2.06, 9.71, 5.8], [10.98, 8.36, 6.53], [0.84, 0.18, 10.44], [4.49, 8.36, 4.92], [2.38, 9.73, 8.73], [9.31, 10.4, 6.78], [3.7, 4.54, 10.95], [2.12, 7.5, 7.53], [4.47, 4.38, 2.17], [3.89, 7.14, 9.71], [11.09, 8.92, 9.09], [7.53, 2.3, 10.04], [5.12, 9.4, 9.13], [5.26, 7.23, 7.3], [6.69, 5.19, 5.77], [3.81, 5.77, 5.97], [10.9, 0.12, 4.99], [6.17, 9.64, 6.55], [6.85, 4.04, 3.59], [7.36, 10.85, 4.8], [2.24, 2.34, 9.45], [4.61, 9.2, 0.67], [9.68, 5.45, 7.42], [9.64, 1.11, 8.7], [0.1, 10.56, 1.37], [5.22, 6.46, 3.52], [1.78, 5.98, 0.78], [0.58, 11.18, 7.67], [2.96, 0.94, 7.24], [3.22, 1.64, 3.98], [0.51, 5.32, 5.53], [5.71, 2.44, 5.44], [5.05, 2.33, 10.11], [3.53, 0.02, 10.19], [10.36, 1.9, 0.17], [5.78, 0.14, 3.0], [9.75, 8.87, 3.84], [7.48, 1.17, 1.04]], "Sc": [[9.49, 8.74, 7.9], [11.15, 7.38, 4.69]], "Ta": [[6.24, 5.24, 2.36], [7.46, 11.01, 6.87], [3.87, 1.95, 5.92], [4.86, 8.14, 2.23], [3.88, 0.59, 2.65], [7.45, 3.19, 5.29], [10.4, 0.84, 6.71], [6.16, 2.45, 0.36], [0.77, 1.22, 1.08], [10.81, 10.48, 3.3], [9.07, 1.05, 10.42], [6.29, 2.84, 8.48], [1.16, 7.53, 1.62], [3.64, 9.39, 10.26], [2.13, 0.51, 8.91], [11.25, 9.6, 10.84], [7.63, 0.52, 3.01], [2.75, 4.46, 1.44]], "Ti": [[3.55, 3.62, 9.33], [3.5, 6.51, 7.86], [8.27, 6.1, 6.29], [5.31, 6.13, 10.36], [10.54, 4.3, 6.39], [2.67, 8.74, 4.4], [6.42, 8.42, 8.31], [5.39, 6.65, 5.48], [2.28, 5.11, 5.0], [8.13, 7.79, 3.73], [1.23, 9.12, 7.3], [5.53, 10.04, 4.71]]}}, "density": {"method": "The volume that VASP's r²SCAN+rVV10 gave after the learned potential's quench.", "known_error": "It was 4% from the measured density (root mean square) in 45 oxide glasses and dense films.", "g_per_cm3": 5.91}, "thermal_conductivity": {"method": "Calculated by the harmonic theory of Allen and Feldman, in r²SCAN+rVV10 without spin, by our plane-wave PAW DFT code. That relaxed the cell's atoms again at its volume, to 0.003 eV/Å, and found its force constants by perturbation theory, at 500 eV and Γ. They were interpolated to 4×4×4 wavevectors, with the long-ranged forces of the Born charges. A mode's diffusivity sums its couplings to the others by the heat flux, and we gave that sum's delta function a Gaussian's standard deviation of 1.1 meV, which is four spacings of the lower half of the modes. The modes have Bose–Einstein statistics, and the structure is frozen at every temperature. Anharmonicity, the long free paths of sound waves, any electrons' heat and a film's interfaces are left out.", "known_error": "It usually reads low, and it failed its check on films. For about 55 bulk oxide glasses at room temperature, it gave a median 0.8 of the measured value, and 0.65 to 1.1 for eight in ten. About a quarter of those were measured as diffusivities, which we multiplied by our own heat capacities. For 19 oxide and nitride films the median was 0.8 too, but that range was 0.5 to 1.6, and it predicted the changes between one laboratory's films no better than assuming none. In–Zn and In–Ga–Zn oxides read 0.45 to 0.75, and no oxide of Hf or Zr could be checked. Other temperatures are nearly unchecked, and the cold values can be much lower still, as Si₃N₄'s was at 100 K.", "at_300_k_w_per_m_k": 0.762, "along_x_y_and_z_at_300_k_w_per_m_k": [0.744, 0.758, 0.784], "by_temperature_w_per_m_k": {"100 K": 0.361, "150 K": 0.512, "200 K": 0.623, "250 K": 0.703, "300 K": 0.762, "400 K": 0.838, "500 K": 0.882, "600 K": 0.909}}, "dielectric_response": {"method": "Perturbation theory in r²SCAN+rVV10 by our DFT code, on a shifted 2×2×2 mesh, with the ions' part from the harmonic modes at Γ. One soft mode can dominate that part in a cell.", "known_error": "These weren't themselves checked against measurements. In 356 oxide cells both constants were a median 2% above those of a method in VASP, whose static constant erred by about 25% against measured oxides. That one was 1.6 to 1.8 times too high for five of nine films with much La or Zr, and only 0.4 to 0.6 of the four highest measured constants, those of Nb₂O₅, SrTa₂O₆, LaLuO₃ and a bismuth borate.", "electronic_dielectric_constant": 4.44, "static_dielectric_constant": 22.9, "mean_born_charges_e": {"O": -2.55, "Sc": 4.09, "Ta": 6.38, "Ti": 5.04}}, "run_times": ["r²SCAN+rVV10 relaxation, perturbation theory with a field and Allen–Feldman sums in our DFT code (104 atoms): 608 s on 16 vCPUs (AMD EPYC)."]}